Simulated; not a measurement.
{"formula": "RbBe2P3O10", "space_group": "C2/c", "property": "large polarons", "method": {"name": "r²SCAN, by Fröhlich's model and Feynman's solution of it, from the band masses, the Born charges and the vibrations at Γ", "program": "dft", "known_error": "In our tests on six simple semiconductors and halides, the electrons' coupling lay within 20% of the value that follows from measurements in five (listed by Devreese, arXiv:cond-mat/0004497) and was half of it in CuCl (whose measured phonon we took from memory), and holes, edges of d or f bands and compounds of Pb, Bi or Po weren't tested."}, "notes": ["Masses are in electron masses, at the polar phonons' energy from each band edge, and α is the Fröhlich coupling. The model leaves out short-range forces, which can trap a carrier whatever its α.", "Here k is in the reciprocal vectors of the cell that is given.", "The remaining notes are on the crystal's structure and ground state.", "The gap in r²SCAN is typically 20 to 30% too narrow, by our tests."], "caution": "Some of these results are doubtful; see the notes after them.", "structure": {"cell": {"a": 12.213, "b": 8.715, "c": 8.956, "beta": 117.4}, "sites": [["Rb", "4e", 0, 0.2001, 0.25], ["Be", "8f", 0.2438, 0.0438, 0.0623], ["P", "4e", 0, 0.6188, 0.25], ["P", "8f", 0.1828, 0.1849, 0.7467], ["O", "8f", 0.0486, 0.2709, 0.6523], ["O", "8f", 0.106, 0.4727, 0.8763], ["O", "8f", 0.1707, 0.0675, 0.8625], ["O", "8f", 0.1955, 0.115, 0.6018], ["O", "8f", 0.2246, 0.1893, 0.1629]], "relaxed_in": "r²SCAN", "starting_structure": "a measured one from the Crystallography Open Database"}, "values": {"electron_frohlich_coupling": 3.35, "electron_polaron_binding_meV": 183, "electron_polaron_mass_m_e": 1.1, "hole_frohlich_coupling": 21.4, "hole_polaron_binding_meV": null, "hole_polaron_mass_m_e": null, "mean_longitudinal_polar_phonon_meV": 52}, "ground_state": {"method": "r²SCAN", "program": "dft", "energy_above_hull_meV_per_atom": 0, "magnetic_order": "none"}, "notes_on_the_results": {"notes": ["ε∞ is 2.30 and ε₀ is 5.17, and 1/ε∞ − 1/ε₀, as a mean over directions, is 0.240. The longitudinal polar modes that screen most lie between 8 and 155 meV. One mean stands for them only roughly.", "Electrons, at Γ: the conductivity mass is 0.54, and α uses ⟨√m⟩² = 0.54. Summed over the polar modes, α is 3.35, and with a mean phonon of 52 meV the length √(ħ/2mω) is 11.6 Å. The polaron is bound by 183 meV, and its mass is 1.1.", "Holes, at a point near k = (0.33, 0, 0.33): the conductivity mass is 18, and α uses ⟨√m⟩² = 22. Summed over the polar modes, α is 21.42, and with a mean phonon of 52 meV the length √(ħ/2mω) is 1.8 Å. The polaron is bound by 2660 meV, and its mass is 120000. With the band's anisotropy, the coupling is taken to add to the polaron's mass as α = 24.44 would in a round band. By direction and band, the masses run from about 13 to 88 or more, so one mass stands for them only roughly. The polaron's binding and mass count as no value, since so strongly coupled a carrier may well trap itself and hop, which a large polaron's model doesn't describe."]}, "run_times": {"this_property": ["r²SCAN DFPT Γ-point phonons, permittivity and Born charges with their ground state (32 atoms, 3×3×3 k-mesh, further k-points of its own for the field's response): 52 s on 16 vCPUs (AMD EPYC).", "r²SCAN single point with band energies, 2 runs (32 atoms, 3×3×3 k-mesh): 32 s (bands at 197 k-points) and 35 s (bands at 105 k-points) on 16 vCPUs (Intel Xeon).", "r²SCAN single point with band energies (32 atoms, 3×3×3 k-mesh, bands at 1 k-point): 16 s on 4 vCPUs (Intel Xeon).", "Together these used 33 vCPU-minutes."]}}